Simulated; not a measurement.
{"formula": "Sr2NiAu3Sn4", "space_group": "P-4m2", "property": "relaxed structure and formation energy", "method": {"name": "r²SCAN", "program": "our DFT code", "known_error": "On alloys and other crystals with few anions or none in our tests, it missed measured formation enthalpies by 0.05 eV per atom and volumes by 1.5% on average. Its competing phases and elements may have used any of our builds. Put on one zero, their energies agreed within 0.13 meV per atom in nine of ten, but about one magnetic run in fifty ended in another state."}, "notes": ["A learned potential took the relaxation's first steps, and DFT finished it. No distortion of lower symmetry was looked for, except any that an order of spins or orbitals brings, so the crystal may be unstable against one.", "The values with spin–orbit coupling rest on a further run, with no atom moved. All the others leave it out. In our tests on six compounds, our DFT code and VASP differed by 0.01 eV per atom on average in the coupling's effect on the formation energy.", "The hull is built from a list of measured and predicted phases of these elements, in the same method. Most of those were relaxed by a learned potential and then loosely by DFT, which in a few left the potential's cell as it was.", "In our tests the cohesive energies of 22 transition metals missed by 0.4 eV per atom on average, and a compound carries its elements' errors in proportion.", "The states at the Fermi level are averaged over about 0.1 eV.", "A label such as Au1 counts that element's sites, in the structure's order.", "Our list of phases has no other structure of this formula, so none was compared.", "r²SCAN puts grey tin, the reference for Sn, about 0.1 eV per atom too far below white tin, the metal (against the real difference in Mehl et al., arXiv:2010.07168). So a metal's formation energy can be about 0.1 eV too high for each Sn atom, as our fit to measured intermetallics also finds, with a wide scatter. That changes its energy above the hull only where elemental Sn is a competing phase."], "structure": {"cell": {"a": 4.626, "c": 11.299}, "sites": [["Sr", "2g", 0, 0.5, 0.2372], ["Ni", "1a", 0, 0, 0], ["Au", "1b", 0.5, 0.5, 0], ["Au", "2g", 0, 0.5, 0.6438], ["Sn", "1c", 0.5, 0.5, 0.5], ["Sn", "1d", 0, 0, 0.5], ["Sn", "2g", 0, 0.5, 0.8825]], "relaxed_in": "r²SCAN", "before_relaxation": {"source": "a calculated one from the Alexandria database", "space_group": "P-4m2", "cell": {"a": 4.628, "c": 11.679}, "sites": [["Sr", "2g", 0, 0.5, 0.2363], ["Ni", "1a", 0, 0, 0], ["Au", "1b", 0.5, 0.5, 0], ["Au", "2g", 0, 0.5, 0.6482], ["Sn", "1c", 0.5, 0.5, 0.5], ["Sn", "1d", 0, 0, 0.5], ["Sn", "2g", 0, 0.5, 0.8818]]}}, "values": {"formation_energy_eV_per_atom": -0.516, "energy_above_hull_meV_per_atom": 63, "cohesive_energy_eV_per_atom": 3.67, "band_gap_eV": 0.0, "states_at_fermi_level_per_eV_per_atom": 0.49, "unenhanced_sommerfeld_coefficient_mJ_per_K2_per_mol_of_atoms": 1.15, "density_g_per_cm3": 8.93, "volume_Å3_per_atom": 24.18, "magnetic_order": "none", "formation_energy_with_spin_orbit_eV_per_atom": -0.527, "band_gap_with_spin_orbit_eV": 0.0, "states_at_fermi_level_with_spin_orbit_per_eV_per_atom": 0.49, "dimensions_of_bonding": 3, "is_polar": false, "nearest_neighbours_Å": {"Au–Sn": 2.67, "Ni–Sn": 2.67, "Sr–Au": 3.54}, "neighbours": {"Sr": "6 Au at 3.54 Å, 8 Sn (4 at 3.54 and 4 at 3.76 Å) and 2 Ni at 3.54 Å [1 more Sn at 4.01 Å]", "Ni": "4 Sn at 2.67 Å, 4 Au at 3.27 Å and 4 Sr at 3.54 Å", "Au1": "4 Sn at 2.67 Å, 4 Ni at 3.27 Å and 4 Sr at 3.54 Å", "Au2": "5 Sn (1 at 2.70 and 4 at 2.83 Å) and 4 Sr at 3.54 Å", "Sn1 and Sn2": "4 Au at 2.83 Å, 4 Sn at 3.27 Å and 4 Sr at 3.76 Å [distorted cuboctahedron]", "Sn3": "2 Ni at 2.67 Å, 3 Au (2 at 2.67 and 1 at 2.70 Å) and 4 Sr at 3.54 Å [1 more Sr at 4.01 Å]"}, "lowest_mixture_of_other_formulas": [{"formula": "SrAu2Sn2", "space_group": "P4/nmm", "share_of_atoms": 0.5, "formation_energy_eV_per_atom": -0.585, "structure_is_from": "the Materials Project"}, {"formula": "SrAuSn", "space_group": "Pnma", "share_of_atoms": 0.3, "formation_energy_eV_per_atom": -0.815, "structure_is_from": "the Materials Project"}, {"formula": "NiSn", "space_group": "P6_3/mmc", "share_of_atoms": 0.2, "formation_energy_eV_per_atom": -0.21}], "energy_above_that_mixture_meV_per_atom": 63}, "notes_on_the_results": {"notes": ["The formation energy is relative to fcc Sr (ferromagnetic in r²SCAN, unlike the real metal; the moments lower that metal by about 8 meV per Sr atom), ferromagnetic fcc Ni, fcc Au and grey Sn.", "No lower state came from starting with parallel or opposed spins."]}, "run_times": {"relaxation_and_ground_state": ["The learned potential PET-OMat, first guess at the structure, which DFT may not use (10 atoms): 13 s on 4 vCPUs (AMD EPYC).", "Our DFT code, r²SCAN single point, 8 runs: from 12 s (10 atoms, 128 k-points, light settings) to 49 s (20 atoms, 64 k-points, spin-polarised, light settings) on 4 vCPUs (Intel Xeon), summing to 3.8 min.", "Our DFT code, r²SCAN single point (20 atoms, 64 k-points, spin-polarised, light settings): 15 s on 16 vCPUs (AMD EPYC).", "Our DFT code, r²SCAN relaxation (10 atoms, 192 k-points, 4 steps): 11 s on 16 vCPUs (AMD EPYC).", "Our DFT code, r²SCAN single point with band energies (10 atoms, 196 k-points, bands at 101 k-points): 15 s on 16 vCPUs (AMD EPYC).", "Our DFT code, r²SCAN single point with density of states (10 atoms, 147 k-points, 1,176-point k-mesh for the density of states): 16 s on 16 vCPUs (Intel Xeon).", "Our DFT code, r²SCAN+SOC single point with density of states (10 atoms, 147 k-points, 1,176-point k-mesh for the density of states): 56 s on 16 vCPUs (Intel Xeon).", "Together these used 46 vCPU-minutes."]}}